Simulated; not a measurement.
{"formula": "TaMnFe", "space_group": "Imma", "property": "magnetic ground state among collinear orders", "method": {"name": "r²SCAN", "program": "dft", "known_error": "On metals of V to Ni other than oxides and halides in our tests, it told rightly whether a magnet has a net moment or is an antiferromagnet in 82 of 96, made strong magnets' net moments 14% too large on average, and gave moments to 13 of 22 that have no magnetic order. Its competing phases and elements may have used any of our builds. Put on one zero, their energies agreed within 0.13 meV per atom in nine of ten, but about one magnetic run in fifty ended in another state."}, "notes": ["The moments are spins alone, and a site's is that within a sphere whose radius is about 0.4 of its atom's shortest bond.", "The values with spin–orbit coupling rest on a further run, with no atom moved and the spins started along c. All the others leave it out.", "The polarisation is averaged over about 0.1 eV.", "Moments that are too large can reverse the polarisation's sign, as they do in iron.", "r²SCAN puts the magnetic metals Cr, Fe and Co too low in energy beside many of their compounds, so one that has been made can seem unstable, most of all where that element is among its competing phases.", "In our tests r²SCAN made most magnetic metals' net moments too large, a few by over half. A weak moment can be several times too large, and even a large one may not be real."], "caution": "Some of these results are doubtful; see the notes after them.", "values": {"magnetic_order": "ferromagnetic", "kind_of_order_is_decided_in_this_method": true, "net_moment_μB_per_formula_unit": 3.74, "magnetisation_T": 1.07, "site_moments_μB": {"Ta": -0.48, "Mn": 2.34, "Fe": 2.15}, "spin_polarisation_at_fermi_level_percent": 3, "with_spin_orbit": {"sizes_of_spin_moments_μB": {"Ta": 0.47, "Mn": 2.36, "Fe": 2.15}, "net_spin_moment_μB_per_formula_unit": 3.76}, "without_it_on_the_same_k_points": {"sizes_of_spin_moments_μB": {"Ta": 0.48, "Mn": 2.36, "Fe": 2.15}, "net_spin_moment_μB_per_formula_unit": 3.76}, "list_of_orders": [{"order": "parallel spins", "energy_meV_per_magnetic_atom": 0}, {"order": "spins opposed in none of the Fe–Fe pairs at 2.40 Å, 1/4 of the Fe–Mn pairs at 2.43 Å and half of the Mn–Mn pairs at 2.47 Å", "energy_meV_per_magnetic_atom": 36}, {"order": "spins opposed in half of the Fe–Fe pairs at 2.40 Å, 1/4 of the Fe–Mn pairs at 2.43 Å and half of the Mn–Mn pairs at 2.47 Å", "energy_meV_per_magnetic_atom": 100}, {"order": "spins opposed in all of the Fe–Fe pairs at 2.40 Å, half of the Fe–Mn pairs at 2.43 Å and all of the Mn–Mn pairs at 2.47 Å (1.6 μB on Fe)", "energy_meV_per_magnetic_atom": 150}, {"order": "Fe opposed to Mn (spins opposed in none of the Fe–Fe pairs at 2.40 Å, all of the Fe–Mn pairs at 2.43 Å and none of the Mn–Mn pairs at 2.47 Å)", "energy_meV_per_magnetic_atom": 172}]}, "structure": {"cell": {"a": 4.939, "b": 4.801, "c": 6.871}, "sites": [["Ta", "4e", 0, 0.25, 0.6262], ["Mn", "4c", 0.25, 0.25, 0.25], ["Fe", "4a", 0, 0, 0]], "relaxed_in": "r²SCAN", "starting_structure": "a calculated one from the Alexandria database"}, "ground_state": {"method": "r²SCAN", "program": "dft", "energy_above_hull_meV_per_atom": 30}, "notes_on_the_results": {"notes": ["By their coarse meshes of k-points, the list's energies can be several meV off.", "The opposed moments on Ta are too small to count in the order's name, and over 0.5 μB they would make it ferrimagnetic.", "This is the lowest state found from 18 collinear starts. The list's distances and energies, per Mn or Fe atom, are from rougher runs with fewer k-points, on the structure relaxed from parallel spins. With the two compared states relaxed and with the full k-points, the best other state lies 26 meV per Mn or Fe atom higher. The list leaves out further states, from +103 up.", "The best other state, which lay at +36 meV per Mn or Fe atom in the rougher runs, has relaxed into a structure that differs from the ground state's by a strain of up to 1.7% and shifts of up to 0.05 Å. A start with parallel spins that is relaxed from there reaches no clearly lower form."]}}